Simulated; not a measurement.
{"formula": "SrLu2O4", "space_group": "Cmcm", "property": "spin–orbit splittings at the band edges", "method": {"name": "r²SCAN with spin–orbit coupling", "program": "dft", "known_error": "In our tests on 11 semiconductors with no atom heavier than tellurium, r²SCAN's split-off energies were typically 5% under the measured ones (in Carrier and Wei, arXiv:cond-mat/0403409), while its gaps are usually too narrow, and its spin splittings have had only one test against measurement (Sakano et al., arXiv:1205.3005)."}, "notes": ["The bands, and so the gap, were made self-consistent with spin–orbit coupling, with no atom moved.", "The crystal has an inversion, which with time reversal keeps every level twofold, so no band's spins are split.", "r²SCAN puts lutetium's filled 4f level too high, so it may form the valence top here or mix into it, where a real crystal's doesn't.", "Coordinates of k are in the reciprocal axes of the conventional cell.", "The remaining notes are on the crystal's structure and ground state.", "The gap in r²SCAN is typically 20 to 30% too narrow, by our tests."], "caution": "The crystal's structure or ground state is in some doubt; see the notes after the results.", "structure": {"cell": {"a": 3.295, "b": 10.907, "c": 10.968}, "sites": [["Sr", "4c", 0, 0.113, 0.25], ["Lu", "8f", 0, 0.3667, 0.0721], ["O", "4a", 0, 0, 0], ["O", "4c", 0, 0.4487, 0.25], ["O", "8f", 0, 0.2639, 0.6077]], "relaxed_in": "r²SCAN", "starting_structure": "a calculated one from the Materials Project"}, "values": {"r²SCAN_gap_without_the_coupling_eV": 3.45, "r²SCAN_gap_with_the_coupling_eV": 3.32, "valence_top_at": "Γ", "conduction_bottom_at": "zone-boundary point k = (0, 1, 0)", "valence_spin_splitting_meV": 0, "valence_spin_splitting_coefficient_α_eV_Å": 0, "conduction_spin_splitting_meV": 0, "conduction_spin_splitting_coefficient_α_eV_Å": 0}, "ground_state": {"method": "r²SCAN", "program": "dft", "energy_above_hull_meV_per_atom": 33, "magnetic_order": "none"}, "notes_on_the_results": {"notes": ["Without the coupling, neither edge is a threefold level that lies clear of the other bands, so no split-off energy is given.", "The remaining notes are on the crystal's structure and ground state.", "The crystal lies 33 meV per atom above another structure of this formula, one from the Materials Project in space group Pnma."]}, "run_times": {"this_property": ["r²SCAN+SOC single point with band energies (14 atoms, 81 k-points, with a search for the band edges over many further k-points): 16 s on 16 vCPUs (AMD EPYC)."]}}